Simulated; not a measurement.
{"formula": "YAl3(BO3)4", "space_group": "R32", "property": "relaxed structure and ground state", "method": {"name": "r²SCAN", "program": "dft", "in_general": "The crystal is relaxed with density functional theory in a plane-wave PAW code, using r²SCAN, a meta-GGA functional, with spin. DFT starts from a learned potential's guess (PET-MAD or PET-OMat) where that lies near the starting structure, and from the starting structure too where the guess goes far. A few collinear magnetic orders are tried wherever a moment survives, and the relaxation keeps the starting symmetry unless such an order lowers it. All this is at 0 K, for perfectly ordered crystals, without zero-point energy, spin–orbit coupling, a Hubbard U or long-range dispersion forces."}, "values": {"volume_Å3_per_atom": 8.99, "density_g_per_cm3": 3.74, "formation_energy_eV_per_atom": -3.082, "cohesive_energy_eV_per_atom": 6.77, "band_gap_eV": 6.1, "least_direct_gap_eV": 6.16, "magnetic_order": "none"}, "structure": {"cell": {"a": 9.286, "c": 7.224}, "sites": [["Y", "3a", 0, 0, 0], ["Al", "9d", 0.4441, 0, 0], ["B", "3b", 0, 0, 0.5], ["B", "9e", 0.557, 0, 0.5], ["O", "9e", 0.1488, 0, 0.5], ["O", "9e", 0.4087, 0, 0.5], ["O", "18f", 0.0332, 0.816, 0.1881]], "relaxed_in": "r²SCAN", "starting_structure": "a calculated one from the Materials Project", "before_relaxation": {"space_group": "R32", "cell": {"a": 9.365, "c": 7.312}, "sites": [["Y", "3a", 0, 0, 0], ["Al", "9d", 0.4448, 0, 0], ["B", "3b", 0, 0, 0.5], ["B", "9e", 0.5565, 0, 0.5], ["O", "9e", 0.1486, 0, 0.5], ["O", "9e", 0.4082, 0, 0.5], ["O", "18f", 0.0324, 0.8159, 0.1882]]}}, "notes_on_the_results": {"notes": ["Relaxed YAl₃(BO₃)₄: space group R32, 20 atoms in the primitive cell, 8.99 Å³ per atom, 3.74 g/cm³", "Neighbours: Y has 6 O at 2.32 Å [distorted YO₆ trigonal prism; 6 more O at 3.06 Å]. Al has 6 O (2 at 1.86, 2 at 1.92 and 2 at 1.93 Å) [AlO₆ octahedron, angles 78 to 98°]. B1 and B2 have 3 O at 1.37 to 1.38 Å. O1 and O2 have 1 B at 1.38 Å and 2 Al at 1.92 to 1.93 Å. O3 has 1 B at 1.37 Å, 1 Al at 1.86 Å (B–O–Al 134°) and 1 Y at 2.32 Å. The shortest Al–Al distance is 3.00 Å and Y–Al 3.64 Å.", "Formation energy: −3.082 eV per atom, from hcp Y (space group P6_3/mmc, ferromagnetic in r²SCAN, unlike the real metal; the moments lower it by about 40 meV per atom), fcc Al (space group Fm-3m), α-rhombohedral B (space group R-3m) and O₂ molecules.", "Magnetism: no moments survive from a start with parallel spins.", "Band gap (r²SCAN): 6.10 eV, indirect, from the zone-boundary point k = (0, 1, 0.5) to a point near k = (0.04, 0, 0.56). The least direct gap is 6.16 eV, at a point near k = (0.25, 0, 0.54). Here k is in the reciprocal axes of the conventional cell."]}, "run_times": {"this_calculation": ["r²SCAN single point, 2 runs (20 atoms): 13 s (208 k-points) and 18 s (4×4×4 k-mesh, spin-polarised) on 4 vCPUs.", "r²SCAN relaxation (20 atoms, 4×4×4 k-mesh, 5 steps): 19 s on 4 vCPUs (AMD EPYC).", "r²SCAN single point with band energies (20 atoms, 4×4×4 k-mesh, bands at 64 k-points): 7 s on 16 vCPUs (AMD EPYC).", "r²SCAN single point with band energies, 2 runs (20 atoms, 4×4×4 k-mesh): 10 s (bands at 12 k-points) and 15 s (bands at 46 k-points) on 4 vCPUs (AMD EPYC).", "Together these used 6.9 vCPU-minutes."]}}